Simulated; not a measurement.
{"formula": "Am2AlH7", "space_group": "C2/c", "property": "band gap", "method": {"name": "HSE06, without phonons or spin–orbit coupling", "program": "our DFT code", "known_error": "We have no test on such magnets, and in our tests on four magnetic dioxides of actinides HSE06 missed the measured gap by 0.3 eV on average."}, "notes": ["With americium this gap may depend on the code: in our one test, of its diiodide, VASP's was 0.4 eV narrower than our DFT code's.", "Spin–orbit coupling, which is left out, splits the 5f bands of americium, and may change this gap markedly.", "HSE06's band edges were sought on its k-mesh, at points where the ground state's bands lie at or near their edges, and where its own levels pointed to a narrower gap. So a place that symmetry doesn't fix is usually taken from those bands, and is only rough.", "HSE06 with spin–orbit coupling isn't set up here for magnets.", "Coordinates of k are in the reciprocal axes of the conventional cell.", "The remaining notes are on the crystal's structure and ground state.", "Nearly all the compounds of Am from which the hull is built are copies of like elements' compounds, so a missing competing phase is likelier than usual.", "A partly filled 5f shell has several states in r²SCAN, and a calculation can end in one that is up to 0.1 eV per atom above the lowest, with another gap and another ranking of the magnetic orders. In our tests, r²SCAN's volumes for metals with moments on americium ran from 4 to 15% too large. In our tests against measurement, r²SCAN bound trivalent americium too weakly, by about 0.8 eV for each Am atom, and tetravalent by 0.4. So it can make americium divalent where it really isn't.", "The ground state's moments on americium are the spins alone, without the orbital moments that spin–orbit coupling brings. In trivalent americium, the usual kind, the orbital moment cancels the spin, so americium may really have no moment.", "r²SCAN puts the filled 5f levels of americium too high and the empty ones too low, so the real gap may be much wider than r²SCAN's.", "r²SCAN can choose the wrong magnetic order, or give one to a crystal that really has none."], "caution": "The crystal's structure or ground state is in some doubt; see the notes after the results.", "values": {"band_gap_eV": 0.85, "gap_type": "direct", "valence_top_at": "near k = (0, 0.13, 0)", "conduction_bottom_at": "near k = (0, 0.13, 0)", "least_direct_gap_eV": 0.85, "band_gap_with_spin_orbit_eV": null}, "structure": {"cell": {"a": 13.177, "b": 9.418, "c": 7.669, "beta": 115.82}, "sites": [["Am", "8f", 0.0933, 0.1751, 0.0174], ["Am", "8f", 0.1339, 0.4316, 0.4772], ["Al", "8f", 0.1724, 0.1478, 0.6864], ["H", "8f", 0.0606, 0.4, 0.1294], ["H", "8f", 0.0708, 0.0384, 0.6994], ["H", "8f", 0.0814, 0.1836, 0.4461], ["H", "8f", 0.0921, 0.2944, 0.7247], ["H", "8f", 0.2323, 0.2348, 0.3354], ["H", "8f", 0.2407, 0.0002, 0.6605], ["H", "8f", 0.2447, 0.3558, 0.0689]], "relaxed_in": "r²SCAN", "starting_structure": "a guess, made by putting other elements into another crystal's structure, with its cell estimated from like compounds, by learned potentials and a fit to DFT's volumes"}, "ground_state": {"method": "r²SCAN", "program": "our DFT code", "energy_above_hull_meV_per_atom": 0, "band_gap_eV": 0.07, "band_gap_with_spin_orbit_eV": 0.0, "magnetic_order": "ferromagnetic"}, "notes_on_the_results": {"notes": ["Both edges belong to the majority spin.", "The remaining notes are on the crystal's structure and ground state.", "The gap depends on the magnetic order: on the k-points of the final runs in r²SCAN, an order with opposed spins at +18.6 meV per Am has a gap of about 0.4 eV, where the given order has none."]}, "run_times": {"this_property": ["Our DFT code, HSE06 single point with band energies, 3 runs (40 atoms, 3×3×3 k-mesh, spin-polarised): from 12 min (bands at 7 k-points) to 18 min (bands at 8 k-points) on 16 vCPUs (Intel Xeon), summing to 48 min.", "Our DFT code, PBEsol+U single point (40 atoms, 9 k-points, spin-polarised): 22 s on 4 vCPUs (Intel Xeon).", "Our DFT code, HSE06 single point (40 atoms, 3×3×3 k-mesh, spin-polarised): 6.4 min on 16 vCPUs (Intel Xeon).", "Together these used 14 vCPU-hours."]}}